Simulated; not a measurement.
{"formula": "Cs2TeOF4", "space_group": "Cmcm", "property": "Seebeck coefficient against doping and temperature", "of": {"carriers": "electrons"}, "method": {"name": "Boltzmann equation at a constant relaxation time, on HSE06's bands with spin–orbit coupling, as our own script fitted them to its levels and r²SCAN's", "program": "The DFT code and BoltzTraP2 26.3.1", "known_error": "In our only tests with gaps over 1 eV in r²SCAN, on three oxides and TiCoSb, whose gaps reach 2.2 eV, it fell short of all 14 measured coefficients, typically by a third."}, "notes": ["BoltzTraP2 interpolated the bands from 147 k-points that symmetry leaves distinct, and misses further points near the edges by about 3 meV.", "Each mass is that of one parabolic band with as many electrons and the same conductivity or Seebeck coefficient.", "The values without an axis are for grains of all orientations side by side.", "While one sign of carrier conducts, the coefficient depends on how the relaxation time changes with energy, and not on its length. The second set of values has scattering in proportion to the density of states, which in doped crystals missed measurements by more, nearly always falling short, and sometimes had the wrong sign.", "The highest power factor is sought among the dopings of 10¹⁷ to 10²¹ per cm³ that give the coefficient the carriers' own sign, and leave the Fermi level within 0.5 eV of the gap.", "Doping only moves the Fermi level in the static crystal's bands, which is crude at 10²¹ per cm³. Phonon drag and polarons are left out, and whether the crystal can be so doped or so heated isn't calculated.", "The remaining notes are on the crystal's structure and ground state.", "The gap of a halide in r²SCAN is typically 25 to 35% too narrow, by our tests."], "values": {"net_doping_per_cm3": [1e+18, 1e+19, 1e+20, 1e+21], "seebeck_coefficient_microvolt_per_K": {"300 K": [-684, -486, -290, -114], "600 K": [-759, -560, -362, -168], "900 K": [-786, -587, -388, -188]}, "seebeck_coefficient_with_scattering_by_density_of_states_microvolt_per_K": {"300 K": [-635, -437, -245, -79], "600 K": [-722, -524, -327, -142], "900 K": [-762, -564, -366, -172]}, "seebeck_coefficient_by_axis_microvolt_per_K": {"a": {"300 K": [-672, -474, -278, -109], "600 K": [-755, -557, -360, -170], "900 K": [-786, -588, -390, -191]}, "b": {"300 K": [-683, -485, -287, -95], "600 K": [-732, -534, -335, -134], "900 K": [-755, -556, -357, -154]}, "c": {"300 K": [-703, -505, -310, -134], "600 K": [-781, -583, -385, -188], "900 K": [-802, -604, -405, -203]}}, "conductivity_over_relaxation_time_1e18_per_ohm_m_s": {"300 K": [0.01, 0.1, 0.99, 9.3], "600 K": [0.0089, 0.089, 0.88, 8.3], "900 K": [0.0077, 0.077, 0.77, 7.2]}, "conductivity_over_relaxation_time_by_axis_1e18_per_ohm_m_s": {"a": {"300 K": [0.012, 0.12, 1.2, 10], "600 K": [0.01, 0.1, 1.0, 9.3], "900 K": [0.0087, 0.087, 0.87, 8.2]}, "b": {"300 K": [0.0088, 0.088, 0.88, 8.0], "600 K": [0.007, 0.07, 0.69, 6.0], "900 K": [0.0053, 0.053, 0.52, 4.5]}, "c": {"300 K": [0.0089, 0.089, 0.9, 9.7], "600 K": [0.0095, 0.095, 0.96, 9.7], "900 K": [0.0091, 0.091, 0.91, 9.0]}}, "fermi_level_above_the_conduction_band_bottom_eV": {"300 K": [-0.14, -0.08, -0.02, 0.07], "600 K": [-0.34, -0.22, -0.1, 0.04], "900 K": [-0.55, -0.38, -0.19, 0.0]}, "conductivity_mass_in_electron_masses": {"300 K": [2.8, 2.8, 2.9, 3.0], "600 K": [3.2, 3.2, 3.2, 3.4], "900 K": [3.7, 3.7, 3.7, 3.9]}, "seebeck_mass_in_electron_masses": {"300 K": [4.4, 4.4, 4.4, 4.2], "600 K": [3.9, 3.9, 3.9, 3.6], "900 K": [3.2, 3.2, 3.2, 2.9]}, "highest_power_factor_over_relaxation_time_1e10_W_per_m_K2_s": {"300 K": 13, "600 K": 24, "900 K": 26}, "doping_at_that_power_factor_per_cm3": {"300 K": 6e+20, "600 K": 9e+20, "900 K": 1e+21}, "seebeck_coefficient_at_that_power_factor_microvolt_per_K": {"300 K": -150, "600 K": -175, "900 K": -192}, "gap_of_these_bands_eV": 6.56}, "structure": {"cell": {"a": 6.692, "b": 14.465, "c": 7.241}, "sites": [["Cs", "4c", 0, 0.0597, 0.25], ["Cs", "4c", 0, 0.741, 0.25], ["Te", "4c", 0, 0.3927, 0.25], ["O", "4c", 0, 0.2684, 0.25], ["F", "16h", 0.2242, 0.3901, 0.0507]], "relaxed_in": "r²SCAN", "starting_structure": "a measured one from the Crystallography Open Database"}, "ground_state": {"method": "r²SCAN", "program": "dft", "energy_above_hull_meV_per_atom": 0, "magnetic_order": "none"}, "notes_on_the_results": {"notes": ["The bands are r²SCAN's, corrected by a fit to HSE06's own levels at 62 k-points. Near the edges the fit misses a point that is left out of it by about 19 meV, on average.", "The bands have a gap of 6.56 eV, against a gap of 5.61 eV in r²SCAN with spin–orbit coupling.", "Within 0.3 eV of their bottom, the conduction bands have minima at a point near k = (0, 1, 0.23) (2 valleys) and at the zone-boundary point k = (0.5, 0.5, 0) (2 valleys, 0.12 eV higher). Here k is in the reciprocal axes of the conventional cell. Near the valence band's top the fit misses one of HSE06's own levels by 75 meV. Valleys with a barrier of under 15 meV between them count as one."]}, "run_times": {"this_property": ["r²SCAN+SOC single point with band energies, 6 runs (16 atoms, 36 k-points): from 8 s (bands at 9 k-points) to 61 s (bands at 95 k-points) on 16 vCPUs, summing to 2.5 min.", "Gaussian-process model of a hybrid's correction to the bands, 5 runs: 1 to 2 s each on 4 vCPUs (AMD EPYC), summing to 8 s.", "HSE06+SOC single point with band energies, 8 runs (16 atoms, 3×3×3 k-mesh, light settings): from 62 s (bands at 6 k-points) to 2.0 min (bands at 9 k-points) on 32 vCPUs (Intel Xeon), summing to 11 min.", "BoltzTraP2, band interpolation and Boltzmann transport (16 atoms, 12 bands, 147 irreducible k-points): 4 s on 4 vCPUs (AMD EPYC).", "BoltzTraP2, band interpolation and search for valleys (16 atoms, 12 bands, 147 irreducible k-points): 2 s on 4 vCPUs (AMD EPYC).", "Together these used 6.7 vCPU-hours."]}}